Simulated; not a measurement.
{"formula": "Ca0.25Y0.75Mn2Ge2", "space_group": "I4/mmm", "property": "random alloy", "of": {"alloy": "Ca1-xYxMn2Ge2", "x": 0.75}, "method": {"name": "r²SCAN on a special quasirandom cell of 80 atoms, at 0 K and without the entropy of mixing", "program": "The DFT code, and icet 4.0 for the arrangement", "known_error": "We have no test on such alloys, and in our tests on eight alloys of two metals, the mixing energy missed the measured or fitted one by 17 meV per atom on average, and by 48 in Cu–Au."}, "notes": ["In our tests two codes' mixing energies differed by up to 1.3 meV per atom, which here would be 0.03 eV in the interaction parameter.", "In our tests on metals, r²SCAN made strong magnets' moments 14% too large on average, and gave moments to many that have no magnetic order, which can also shift a mixing energy.", "The cell holds only 4 Ca atoms, so it is a rough stand-in for a random alloy.", "The distances are means over each shared site's 16 nearest atoms."], "structure": {"cell": {"a": 4.096, "c": 10.896}, "sites": [[{"Ca": 0.25, "Y": 0.75}, "2a", 0, 0, 0], ["Mn", "4d", 0, 0.5, 0.25], ["Ge", "4e", 0, 0, 0.3837]], "relaxed_in": "r²SCAN", "starting_structure": "one between the relaxed CaMn2Ge2 and YMn2Ge2, both begun in the structure of CaMn2Ge2, which is a measured one from the Crystallography Open Database"}, "values": {"mixing_energy_meV_per_atom": 4.1, "interaction_parameter_eV_per_shared_site": 0.108, "formation_energy_eV_per_atom": -0.566, "net_spin_moment_μB_per_atom": 0.0, "mean_sizes_of_spin_moments_in_atomic_spheres_μB": {"Mn": 3.55}, "density_g_per_cm3": 6.03, "volume_Å3_per_atom": 18.28, "volume_above_vegards_law_percent": -0.1, "mean_nearest_neighbour_distances_Å": {"Ca–Mn": 3.42, "Ca–Ge": 3.17, "Y–Mn": 3.41, "Y–Ge": 3.16}}, "ground_state": {"method": "r²SCAN", "program": "dft", "energy_above_hull_meV_per_atom": 4}, "notes_on_the_results": {"notes": ["The mixing energy takes the end members on the cell's own k-points, and would be 4.0 meV per atom with them on their usual meshes. In our tests on small cells of metals, the k-points left errors of up to 4 meV per atom in the mixing energy.", "The cell's spins were started in the antiferromagnetic order that was found for YMn2Ge2. No other start was tried, so a lower state may exist, and a real alloy's spins may be disordered. The mixing energy is taken from each end member's own lowest state, which for CaMn2Ge2 is antiferromagnetic.", "The structure is the supercell's average, in CaMn2Ge2's symmetry, and the atoms lie up to 0.06 Å from its sites. A learned potential took the relaxation's first steps, and DFT finished it.", "The formation energy is relative to fcc Ca, hcp Y (ferromagnetic in r²SCAN, unlike the real metal; the moments lower that metal by about 40 meV per Y atom), antiferromagnetic δ-Mn (lower in r²SCAN than its usual form) and diamond Ge."]}, "run_times": {"this_property": ["r²SCAN single point, 11 runs (spin-polarised): from 6 s (5 atoms, 512 k-points, light settings) to 24 s (10 atoms, 288 k-points, light settings) on 4 vCPUs, summing to 1.9 min.", "r²SCAN single point (10 atoms, 288 k-points, spin-polarised, light settings): 31 s on 16 vCPUs (Intel Xeon).", "r²SCAN relaxation, 3 runs (spin-polarised): from 20 s (5 atoms, 512 k-points, 9 steps) to 23 s (5 atoms, 400 k-points, 5 steps) on 4 vCPUs (Intel Xeon 6975P-C), summing to 65 s.", "r²SCAN single point with band energies (5 atoms, 864 k-points, bands at 187 k-points, spin-polarised): 11 s on 16 vCPUs (AMD EPYC).", "r²SCAN single point with band energies, 3 runs (5 atoms, 864 k-points, spin-polarised): from 18 s (bands at 22 k-points) to 2.5 min (bands at 716 k-points) on 4 vCPUs, summing to 3.2 min.", "The learned potential PET-OMat, first guess at the structure, which DFT may not use (5 atoms): 11 s on 4 vCPUs (AMD EPYC).", "r²SCAN single point, 11 runs (spin-polarised): from 8 s (5 atoms, 576 k-points, light settings) to 47 s (10 atoms, 256 k-points, light settings) on 4 vCPUs, summing to 2.9 min.", "r²SCAN single point, 9 runs (spin-polarised): from 10 s (10 atoms, 288 k-points, light settings) to 5.4 min (80 atoms, 72 k-points) on 16 vCPUs, summing to 8.6 min.", "r²SCAN relaxation, 3 runs (5 atoms, spin-polarised): from 9 s (147 k-points, 6 steps) to 21 s (512 k-points, 8 steps) on 4 vCPUs, summing to 48 s.", "r²SCAN relaxation, 5 runs (spin-polarised): from 9 s (10 atoms, 196 k-points, 5 steps) to 15 min (80 atoms, 30 k-points, 5 steps) on 16 vCPUs, summing to 16 min.", "r²SCAN single point with band energies (20 atoms, 288 k-points, bands at 77 k-points, spin-polarised): 54 s on 16 vCPUs (Intel Xeon).", "The learned potential PET-OMat, relaxations of the shaken end members, with the choice of their supercell (80 atoms): 27 s on 4 vCPUs (AMD EPYC).", "icet and the learned potential PET-OMat, search for a special quasirandom structure, and its relaxation to start DFT from (80 atoms): 31 s on 4 vCPUs (AMD EPYC).", "Together these used 7.7 vCPU-hours.", "Its runs, timed or not, include those on its pure end members."]}}